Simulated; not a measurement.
{"formula": "PbWO4", "space_group": "I4_1/a", "property": "the gap in a hybrid made for molecules, with unscreened exchange at long range", "method": {"name": "a long-range corrected hybrid, starting from the crystal as relaxed in r²SCAN", "program": "dft", "settings": {"hybrid": "LC-wPBE"}, "run_in": "LC-ωPBE", "as_run": ["The DFT code calculated the crystal as relaxed in r²SCAN, with no atom moved, in LC-ωPBE, which has no exact exchange at short range and 100% at long range, on PBE."], "in_general": "CAM-B3LYP (Yanai et al., 2004) and LC-ωPBE (Vydrov and Scuseria, 2006) lack a crystal's screening. Spin–orbit coupling and zero-point motion are left out. Allowing for those, in our tests CAM-B3LYP's gaps were 1 to 3 eV too wide in semiconductors and main-group oxides, and LC-ωPBE's 4 to 5, reaching 5 and 7 with partly filled d shells. CAM-B3LYP was within about 1 eV in alkali halides and alkaline-earth fluorides. The DFT code gives the levels and the moments. Our own scripts find the band edges, taking levels between the k-mesh's points from a like hybrid of shorter range.", "caveats": ["Spin–orbit coupling, which is left out, may narrow this gap. In our tests on 186 insulators with lead, pooled over methods from PBE and r²SCAN to hybrids and G₀W₀, it took 0.3 eV off the gap in the median, and up to 1.4."]}, "notes": ["The DFT code calculated the crystal as relaxed in r²SCAN, with no atom moved, in LC-ωPBE, which has no exact exchange at short range and 100% at long range, on PBE."], "structure": {"origin_choice": 2, "cell": {"a": 5.482, "c": 12.029}, "sites": [["Pb", "4a", 0, 0.25, 0.125], ["W", "4b", 0, 0.25, 0.625], ["O", "16f", 0.1412, 0.0182, 0.7073]], "relaxed_in": "r²SCAN", "starting_structure": "a measured one from the Crystallography Open Database"}, "values": {"band_gap_by_LC-ωPBE_in_eV": 9.46}, "notes_on_the_results": {"notes": ["Band gap (LC-ωPBE): 9.46 eV, indirect, from a point near k = (0.34, 0.4, 0) to a point near k = (0.48, 0.02, 0). The least direct gap is 9.57 eV, at a point near k = (0.46, 0, 0). Spin–orbit coupling, which is left out, may narrow this gap. In our tests on 186 insulators with lead, pooled over methods from PBE and r²SCAN to hybrids and G₀W₀, it took 0.3 eV off the gap in the median, and up to 1.4. r²SCAN's own gap is 3.67 eV, and its least direct gap is 3.78 eV. Here k is in the reciprocal axes of the conventional cell."]}, "run_times": {"this_calculation": ["LC-ωPBE single point (12 atoms, 32 k-points): 32 s on 16 vCPUs (AMD EPYC).", "The DFT code, double-range-separated hybrid single point with band energies (12 atoms, 32 k-points, bands at 5 k-points): 99 s on 16 vCPUs (AMD EPYC).", "Together these used 35 vCPU-minutes."]}}